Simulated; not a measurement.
{"formula": "C6H9FO4", "space_group": "P2_12_12_1", "property": "spin–orbit splittings at the band edges", "method": {"name": "r²SCAN with spin–orbit coupling", "program": "dft", "known_error": "In our tests on 11 semiconductors with no atom heavier than tellurium, r²SCAN's split-off energies were typically 5% under the measured ones (in Carrier and Wei, arXiv:cond-mat/0403409), while its gaps are usually too narrow, and its spin splittings have had only one test against measurement (Sakano et al., arXiv:1205.3005)."}, "notes": ["The bands, and so the gap, were made self-consistent with spin–orbit coupling, with no atom moved.", "Coordinates of k are in the reciprocal axes of the conventional cell.", "The remaining notes are on the crystal's structure and ground state.", "In a crystal of molecules, the gap in r²SCAN+rVV10 was typically 35 to 45% narrower than by G₀W₀ in our tests."], "structure": {"cell": {"a": 7.255, "b": 8.141, "c": 11.455}, "sites": [["C", "4a", 0.0442, 0.0714, 0.0793], ["C", "4a", 0.0416, 0.6427, 0.3093], ["C", "4a", 0.1686, 0.4481, 0.6945], ["C", "4a", 0.195, 0.3993, 0.3703], ["C", "4a", 0.2314, 0.5621, 0.308], ["C", "4a", 0.2494, 0.0472, 0.0861], ["H", "4a", -0.008, 0.6461, 0.4967], ["H", "4a", 0.0352, 0.0991, 0.2667], ["H", "4a", 0.0395, 0.5155, 0.7046], ["H", "4a", 0.1024, 0.8614, 0.3743], ["H", "4a", 0.1375, 0.3252, 0.6622], ["H", "4a", 0.1881, 0.8367, 0.6131], ["H", "4a", 0.2213, 0.1025, 0.4504], ["H", "4a", 0.2204, 0.0444, 0.6536], ["H", "4a", 0.2555, 0.5114, 0.631], ["O", "4a", 0.0422, 0.8135, 0.3049], ["O", "4a", 0.0443, 0.4113, 0.4361], ["O", "4a", 0.1709, 0.9976, 0.4779], ["O", "4a", 0.2106, 0.7231, 0.8673], ["F", "4a", 0.1599, 0.3488, 0.8899]], "relaxed_in": "r²SCAN+rVV10", "starting_structure": "a measured one from the Crystallography Open Database"}, "values": {"r²SCAN_gap_without_the_coupling_eV": 4.64, "r²SCAN_gap_with_the_coupling_eV": 4.64, "valence_top_at": "Γ", "conduction_bottom_at": "near k = (0, 0.25, 0)", "valence_spin_splitting_meV": 0, "valence_spin_splitting_coefficient_α_eV_Å": "under 0.05", "conduction_spin_splitting_meV": 0}, "ground_state": {"method": "r²SCAN+rVV10", "program": "dft", "energy_above_hull_meV_per_atom": 226, "magnetic_order": "none"}, "notes_on_the_results": {"notes": ["Without the coupling, neither edge is a threefold level that lies clear of the other bands, so no split-off energy is given.", "Spins at the valence edge: the band's two branches lie within 1 meV of each other. Near Γ they have no splitting that is linear in k, or one with a coefficient under 0.05 eV Å. The fit gives about 0.005, which is too small to be resolved here.", "Spins at the conduction edge: the band's two branches lie within 1 meV of each other. The edge lies 0.193 Å⁻¹ from Γ, where time reversal makes them meet, and 1.2 meV lower than the band there. That is more than the splitting, so the edge has been moved by something else, and no linear coefficient describes it.", "The remaining notes are on the crystal's structure and ground state.", "Its volume ends 6% smaller than in the measured structure from which it began. The calculation leaves out thermal and zero-point expansion."]}, "run_times": {"this_property": ["r²SCAN single point, 2 runs (80 atoms): 19 s (18 k-points) and 24 s (72 k-points) on 16 vCPUs.", "r²SCAN single point with band energies, 2 runs (80 atoms, 18 k-points): 14 s (bands at 14 k-points) and 95 s (bands at 60 k-points) on 16 vCPUs.", "r²SCAN+SOC single point with band energies (80 atoms, 18 k-points, with a search for the band edges over many further k-points): 8.0 min on 16 vCPUs (Intel Xeon).", "Together these used 2.8 vCPU-hours."]}}